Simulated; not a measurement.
{"formula": "AsIF8", "space_group": "C2/c", "property": "relaxed structure and formation energy", "method": {"name": "r²SCAN+rVV10", "program": "dft", "known_error": "On crystals of molecules or chains in our tests, it missed measured formation enthalpies by 0.07 eV per atom and volumes by 3% on average; but in 131 F-rich crystals, r²SCAN+rVV10, mostly without a U, made every volume smaller than the measured one, by 6% on average. Its competing phases and elements may have used any of our builds. Put on one zero, their energies agreed within 0.13 meV per atom in nine of ten, but about one magnetic run in fifty ended in another state."}, "notes": ["A learned potential took the relaxation's first steps, and DFT finished it. No distortion of lower symmetry was looked for, except any that an order of spins or orbitals brings, so the crystal may be unstable against one.", "The values with spin–orbit coupling rest on a further run, with no atom moved. All the others leave it out.", "The hull is built from a list of measured and predicted phases of these elements, in the same method. Most of those were relaxed by a learned potential and then loosely by DFT, which in a few left the potential's cell as it was.", "A label such as F1 counts that element's sites, in the structure's order.", "The formation energy is relative to grey As, solid I₂ and F₂ molecules.", "Our list of phases has no other structure of this formula, so none was compared.", "The gap of a halide in r²SCAN+rVV10 is typically 25 to 35% too narrow, by our tests."], "caution": "Some of these results are doubtful; see the notes after them.", "structure": {"cell": {"a": 9.085, "b": 7.93, "c": 9.9, "beta": 119.48}, "sites": [["As", "4c", 0.25, 0.25, 0], ["I", "4e", 0, 0.1034, 0.25], ["F", "8f", 0.0342, 0.234, 0.924], ["F", "8f", 0.1645, 0.2717, 0.3381], ["F", "8f", 0.2205, 0.3874, 0.8552], ["F", "8f", 0.2449, 0.0753, 0.8825]], "relaxed_in": "r²SCAN+rVV10", "before_relaxation": {"source": "a guess, made by putting other elements into another crystal's structure, and relaxing or resizing it with learned potentials", "space_group": "C2/c", "cell": {"a": 8.574, "b": 8.209, "c": 10.402, "beta": 113.74}, "sites": [["As", "4c", 0.25, 0.25, 0], ["I", "4e", 0, 0.0837, 0.25], ["F", "8f", 0.0373, 0.2207, 0.9654], ["F", "8f", 0.1566, 0.2471, 0.3464], ["F", "8f", 0.1942, 0.3714, 0.8539], ["F", "8f", 0.2442, 0.0743, 0.8948]]}}, "values": {"formation_energy_eV_per_atom": -1.953, "energy_above_hull_meV_per_atom": 40, "cohesive_energy_eV_per_atom": 3.11, "band_gap_eV": 3.16, "gap_is_direct": false, "least_direct_gap_eV": 3.19, "density_g_per_cm3": 3.78, "volume_Å3_per_atom": 15.52, "magnetic_order": "none", "formation_energy_with_spin_orbit_eV_per_atom": -1.955, "band_gap_with_spin_orbit_eV": 3.15, "least_direct_gap_with_spin_orbit_eV": 3.18, "dimensions_of_bonding": 1, "is_polar": false, "nearest_neighbours_Å": {"As–F": 1.71, "I–F": 1.87}, "neighbours": {"As": "6 F (2 at 1.71, 2 at 1.72 and 2 at 1.79 Å) [AsF₆ octahedron]", "I": "4 F (2 at 1.87 and 2 at 2.41 Å, the nearest two 89° apart)", "F1": "1 As at 1.72 Å", "F2": "1 I at 1.87 Å", "F3": "1 As at 1.71 Å", "F4": "1 As at 1.79 Å and 1 I at 2.41 Å (As–F–I 122°)"}, "lowest_mixture_of_other_formulas": [{"formula": "(IF4)(AsF6)", "space_group": "Ibca", "share_of_atoms": 0.667, "formation_energy_eV_per_atom": -2.002, "structure_is_by_analogy": true}, {"formula": "(I2)(AsF6)", "space_group": "P-1", "share_of_atoms": 0.2, "formation_energy_eV_per_atom": -1.796, "structure_is_by_analogy": true}, {"formula": "AsF5", "space_group": "P6_3/mmc", "share_of_atoms": 0.133, "formation_energy_eV_per_atom": -2.247, "structure_is_from": "the Materials Project"}], "energy_above_that_mixture_meV_per_atom": 40}, "notes_on_the_results": {"notes": ["The crystal's relaxation moved far from the starting structure.", "Through its 6 F, As shares corners with 2 I. Through its 4 F, I shares corners with 2 As.", "The strongest bonds, judged by their lengths, form chains, and the shortest contact between those is F–F at 2.74 Å.", "No moments survive from a start with parallel spins.", "The band gap is indirect, from a point near k = (0.36, 0, 0.17) to the zone-boundary point k = (1, 0, −1). The least direct gap lies at the zone-boundary point k = (1, 0, −1). Here k is in the reciprocal axes of the conventional cell."]}, "run_times": {"relaxation_and_ground_state": ["The learned potential PET-MAD, first guess at the structure, which DFT may not use (20 atoms): 13 s on 4 vCPUs (AMD EPYC).", "r²SCAN+rVV10 single point (20 atoms, 30 k-points, spin-polarised): 4 s on 16 vCPUs (AMD EPYC).", "r²SCAN+rVV10 single point (20 atoms, 30 k-points): 7 s on 4 vCPUs (AMD EPYC).", "r²SCAN+rVV10 relaxation, 3 runs (20 atoms): from 8 s (128 k-points, 2 steps) to 12 s (30 k-points, 13 steps) on 16 vCPUs (Intel Xeon), summing to 31 s.", "r²SCAN+rVV10 single point with band energies, 2 runs (20 atoms, 36 k-points): 4 s (bands at 31 k-points) and 6 s (bands at 76 k-points) on 16 vCPUs (AMD EPYC).", "r²SCAN+rVV10+SOC single point with band energies (20 atoms, 30 k-points, bands at 12 k-points): 8 s on 16 vCPUs (AMD EPYC).", "Together these used 15 vCPU-minutes."]}}